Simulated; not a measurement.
{"formula": "Sc2Pd2Al", "space_group": "C2/c", "property": "orbital make-up of the electronic states", "method": {"name": "r²SCAN, with Löwdin's projections of the states", "program": "our DFT code", "known_error": "In our tests on 61 crystals, our DFT code and VASP agreed within 0.05 eV on a centre and 1 point on a share nine times in ten, but another choice of orbitals often changes a share by 10 to 60% of itself, and typically moves a centre by 0.1 eV, or by 0.3 for an early metal's d and 0.7 for a metal's p."}, "notes": ["Our DFT code projects the states on free atoms' orbitals, made orthogonal by Löwdin's method, and our own script averages over energy, so counts and shares are approximate.", "A shell's centre is the mean energy of the middle 80% of its filled states, over all its element's atoms, and its marks are the means around their 10% and 90% points. Its count includes its share of the bonds, so a formally empty shell has one too.", "Energies are from the Fermi level, and states are counted down to −12 eV, or −17 for Sc 3d and Al 3p. A shell may have gaps between its marks, so its centre is a mean and needn't be a level. Weight in a distant band can pull a mark far out, and the centre too.", "Densities of states are of both spins, and are converged to about 5%, except beside narrow peaks and in dips. Those at the Fermi level are averaged over about 0.1 eV, so beside a steep edge they take in its tail.", "The rest of the states lies in shells that aren't named, such as most elements' outer s, or in no orbital, as between the atoms. Most metals' empty p shells aren't projected on, so their neighbours' counts and shares take in part of that weight.", "The d shell of Sc is wide enough to take in part of the neighbours' states, so its weight in the filled states and at the Fermi level can be too high."], "values": {"filled_shells": {"Sc 3d": {"electrons_per_atom": 1.7, "centre_eV": -2.08, "lower_mark_eV": -4.8, "upper_mark_eV": -0.2}, "Pd 4d": {"electrons_per_atom": 9.3, "centre_eV": -3.89, "lower_mark_eV": -5.1, "upper_mark_eV": -2.6}, "Al 3p": {"electrons_per_atom": 2.6, "centre_eV": -2.65, "lower_mark_eV": -5.2, "upper_mark_eV": -0.4}}, "states_at_the_fermi_level_per_eV_per_atom": 0.59, "mean_states_per_eV_per_atom_in_ranges_from_the_fermi_level": {"−1.5 to 0 eV": 0.51, "−0.3 to 0 eV": 0.61, "0 to 0.3 eV": 0.64, "0 to 1.5 eV": 0.94}, "shares_at_the_fermi_level_percent": {"Sc 3d": 55, "Al 3p": 21, "Pd 4d": 10, "the rest": 14}, "states_at_the_fermi_level_per_eV_per_atom_of_its_element": {"Sc 3d": 0.82, "Pd 4d": 0.15, "Al 3p": 0.63}}, "structure": {"cell": {"a": 9.59, "b": 5.191, "c": 7.584, "beta": 105.41}, "sites": [["Sc", "8f", 0.1523, 0.156, 0.1498], ["Pd", "8f", 0.1278, 0.3622, 0.4983], ["Al", "4e", 0, 0.6829, 0.25]], "relaxed_in": "r²SCAN", "starting_structure": "a calculated one from the Alexandria database"}, "ground_state": {"method": "r²SCAN", "program": "our DFT code", "energy_above_hull_meV_per_atom": 55, "magnetic_order": "none"}, "notes_on_the_results": {"notes": ["Within 1.5 eV of the Fermi level the density of states, per eV and atom and averaged over about 0.1 eV, is highest (1.17) at +0.50 eV. Within 1.5 eV of the Fermi level it is lowest (0.36) at the lower end of that range."]}, "run_times": {"this_property": ["Our DFT code, r²SCAN single point with density of states (10 atoms, 320 k-points, 2,025-point k-mesh for the density of states): 41 s on 16 vCPUs (AMD EPYC)."]}}